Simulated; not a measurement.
{"what": "Decomposition of CH3CH2I in the gas", "formula": "C2H5I", "about": "The first step by which one uncharged molecule falls into two, in the gas, which competes with atomic layer deposition. Routes of several steps, chains of radicals, reactions between molecules and those on surfaces weren't searched, and any of them can be far faster. The molecule is a precursor, a co-reactant or a possible by-product of a cycle that deposits a conductor, and may never have been made. Formulas show which atoms are joined, and no multiple bonds.", "method": {"program": "The DFT code, in Gaussian basis sets, with all electrons and scalar relativity (X2C), but for the values that are marked as in plane waves.", "search": "The learned potential OrbMol-v2 searched each species' shapes, conformers and spins. It also ranked the breaking of every bond outside a ring, and the usual eliminations, in which an atom or group moves through a ring of up to six to another that then leaves. It sought the saddles of up to six with low products. DFT followed the loss of each ligand from a metal, and what the potential found likeliest of the rest. Retro-ene steps, those that break two bonds of a ring, and most within one alkyl group weren't searched.", "structures": "The lowest few forms of each low spin, and the saddles, were relaxed in PBE0-D3(BJ), which also gave the harmonic vibrations. That used x2c-TZVPPall on C and H, and the energies' basis on other atoms.", "energies": "Single points on those structures, each with a search for lower electronic states, in x2c-TZVPPall (quadruple zeta from K on) with added diffuse functions, and with no counterpoise correction. Open shells are unrestricted, and so is a singlet where that lowers it. Each species has the spin that is lowest in ωB97M-V, which is the main method, and a saddle has the molecule's. ωB97M(2) is a double hybrid, which can fail badly for a partly filled d shell.", "CCSD(T)": "On restricted Hartree–Fock orbitals, in x2c-TZVPPall, plus MP2's change on going to x2c-QZVPPall with added diffuse functions. Hf to Hg instead have cc-pwCVTZ-PP and cc-pwCVQZ-PP, with core potentials. The valence is correlated, with any shells just under it. It isn't extrapolated to a complete basis.", "plane_waves": "Four functionals that are used on metals' surfaces are shown for comparison, and enter no rate. They are PAW single points on the same structures and spins, with 10 Å or more between periodic images, and cutoffs centred on 510 or 570 eV. RPBE has no dispersion, and optB88-vdW is close kin to rev-vdW-DF2, so their agreement shows little.", "thermal_terms": "An ideal gas of rigid rotors with unscaled harmonic vibrations, in one conformer. The entropy of modes under about 100 cm⁻¹ is damped by Grimme's formula. All the methods share these terms, and the spin–orbit shift.", "charges_and_bond_orders": "Intrinsic charges come from the DFT code's own form of intrinsic atomic orbitals, and bond orders are Wiberg–Mayer indices in similar orbitals.", "rates": "A channel with a saddle has transition-state theory's rate, with no tunnelling. One without is a rough ceiling, as no path was calculated: the equilibrium constant, times the rate at which its products would rejoin at every collision of hard spheres 5 Å across. That ceiling and kT/h cap every channel. A barrier to rejoining, a change of spin or the need to line up can make the real rate lower by powers of ten. Each is then slowed to 100 Pa of N2 by Lindemann and Hinshelwood's formula, with strong collisions and harmonic states. They're forward rates alone, and an error of 10 kJ/mol changes one 8-fold at 300 °C. The shared entropies' error can be tenfold too, and isn't in the spread."}, "check_against_measurements": "On 36 measured main-group bond enthalpies (nearly all to H, halogens or alkyls, and none of them to Ga or In), ωB97M-V is off by a mean of 10 kJ/mol (3.1%), and passes the marks that were set beforehand. A check on 9 measured activation energies (of β-hydride elimination from alkyls of B, Al and Ga, and of the decay of SiH4, Si2H6 and GeH4) missed its marks, as only 5 gave a saddle in PBE0. With ωB97M-V added for such saddles, 9 of the same cases give one, and ωB97M-V is off by a mean of 10 kJ/mol (6.3%), and most on Si2H6, whose saddle lies under its products. Its changes between like molecules are 83% off, and too few are clear for a verdict. Against 5 measured rates of silanes' and aluminium alkyls' eliminations at high pressure, the rates were off by a mean factor of 18.1 in ωB97M-V, 19.8 in PBE0-D3(BJ) and 86.0 in r²SCAN-D4. As free-energy barriers, in ωB97M-V, 8 differences between them of over 0.2 eV (0.68 on average) were 29% off, and 100% had the right sign. So ωB97M-V missed our pass mark (tenfold, with differences under 50% off and 85% right in sign). No transition metal's rate was checked, nor the slowing at low pressure.", "searched": {"starts_of_the_molecule": 24, "channels_ranked_by_the_learned_potential": 5, "saddles_sought": 1, "saddles_that_it_found": 1}, "channels": [{"reaction": "CH3CH2I → C2H5 + I", "how": "a covalent bond breaks", "products_less_the_molecule": {"enthalpy_at_298_K_kJ_per_mol": {"ωB97M-V": 221.3, "PBE0-D3(BJ)": 225.7, "r²SCAN-D4": 211.4, "ωB97M(2)": 234.1, "CCSD(T)": 231.8}, "agreement": "They agree on its sign, and span 23 kJ/mol, or 10% of ωB97M-V's.", "the_same_in_plane_waves": {"rev-vdW-DF2": 233.1, "r²SCAN+rVV10": 214.0, "optB88-vdW": 227.0, "RPBE": 203.1}, "spin–orbit_shift_within_those_kJ_per_mol (self-consistent two-component PBE0's)": -31.1, "PBE0-D3(BJ)_entropy_at_298_K_and_1_bar_J_per_mol_K": 142}, "ceiling_on_the_forward_rate_at_300_°C": {"log10_per_s_in_100_Pa_of_N2": {"ωB97M-V": -5.1, "PBE0-D3(BJ)": -5.4, "r²SCAN-D4": -4.4, "ωB97M(2)": -6.0, "CCSD(T)": -5.8}, "in_ωB97M-V": {"at_high_pressure": {"log10_per_s": -2.9, "Arrhenius_energy_kJ_per_mol": 220, "log10_of_the_prefactor_per_s": 17.2}, "log10_of_the_share_of_10_Pa_of_this_reactant_that_this_step_alone_would_split_at_equilibrium": -4.4}}}, {"reaction": "CH3CH2I → C2H4 + HI", "how": "H moves from C to I through a ring of 4 atoms, and the bond between that I and C breaks", "products_less_the_molecule": {"enthalpy_at_298_K_kJ_per_mol": {"ωB97M-V": 89.2, "PBE0-D3(BJ)": 104.6, "r²SCAN-D4": 96.8, "ωB97M(2)": 92.8, "CCSD(T)": 88.7}, "agreement": "They agree on its sign, and span 16 kJ/mol, or 18% of ωB97M-V's.", "the_same_in_plane_waves": {"rev-vdW-DF2": 90.1, "r²SCAN+rVV10": 100.4, "optB88-vdW": 88.5, "RPBE": 74.1}, "spin–orbit_shift_within_those_kJ_per_mol (self-consistent two-component PBE0's)": 0.4, "PBE0-D3(BJ)_entropy_at_298_K_and_1_bar_J_per_mol_K": 131}, "saddle": {"notes": "It's the lowest of 16 tries with the learned potential, refined in PBE0-D3(BJ). It was followed downhill to both sides in PBE0-D3(BJ).", "over_the_molecule": {"enthalpy_at_298_K_kJ_per_mol": {"ωB97M-V": 228.4, "PBE0-D3(BJ)": 213.6, "r²SCAN-D4": 198.3, "ωB97M(2)": 230.9, "CCSD(T)": 228.6}, "agreement": "They agree on its sign, and span 33 kJ/mol, or 14% of ωB97M-V's.", "the_same_in_plane_waves": {"rev-vdW-DF2": 186.6, "r²SCAN+rVV10": 198.7, "optB88-vdW": 187.4, "RPBE": 185.6}, "spin–orbit_shift_within_those_kJ_per_mol (self-consistent two-component PBE0's)": -2.0, "PBE0-D3(BJ)_entropy_at_298_K_and_1_bar_J_per_mol_K": 9}, "in_PBE0-D3(BJ)": {"imaginary_wavenumber_cm⁻¹": 1372, "breaking": [{"bond": "C–H", "length_Å": 1.254, "PBE0_order": 0.52}, {"bond": "C–I", "length_Å": 3.044, "PBE0_order": 0.42}], "forming": [{"bond": "I–H", "length_Å": 2.141, "PBE0_order": 0.31}], "atoms_Å": "C 0.000 0.000 0.000; H 0.765 0.902 -0.415; H -0.301 0.343 0.984; H -0.773 -0.059 -0.758; C 1.098 -0.845 -0.102; H 1.797 -0.968 0.715; H 1.327 -1.369 -1.022; I 2.691 1.554 -1.087"}}, "forward_rate_at_300_°C": {"log10_per_s_in_100_Pa_of_N2": {"ωB97M-V": -7.2, "PBE0-D3(BJ)": -5.9, "r²SCAN-D4": -4.6, "ωB97M(2)": -7.5, "CCSD(T)": -7.3}, "in_ωB97M-V": {"at_high_pressure": {"log10_per_s": -7.2, "Arrhenius_energy_kJ_per_mol": 234, "log10_of_the_prefactor_per_s": 14.1}, "log10_of_the_share_of_10_Pa_of_this_reactant_that_this_step_alone_would_split_at_equilibrium": 0.0}}}], "these_channels_together": {"conditions": "10 Pa of the vapour in 100 Pa of N2. In ωB97M-V at 300 °C the fastest is CH3CH2I → C2H5 + I, which has only a ceiling. It's for single molecules, with no oligomer counted.", "fastest_of_them_at_300_°C": "the same in every method", "log10_of_the_ceiling_on_the_forward_rate_per_s": {"100 °C": {"ωB97M-V": -15.3, "PBE0-D3(BJ)": -15.7, "r²SCAN-D4": -13.9, "ωB97M(2)": -16.8, "CCSD(T)": -16.5}, "200 °C": {"ωB97M-V": -9.0, "PBE0-D3(BJ)": -9.4, "r²SCAN-D4": -8.0, "ωB97M(2)": -10.2, "CCSD(T)": -10.0}, "300 °C": {"ωB97M-V": -5.1, "PBE0-D3(BJ)": -5.3, "r²SCAN-D4": -4.2, "ωB97M(2)": -6.0, "CCSD(T)": -5.8}, "400 °C": {"ωB97M-V": -2.4, "PBE0-D3(BJ)": -2.5, "r²SCAN-D4": -1.5, "ωB97M(2)": -3.1, "CCSD(T)": -3.0}}, "spread_across_methods_in_powers_of_ten": {"100 °C": 2.9, "200 °C": 2.2, "300 °C": 1.8, "400 °C": 1.6}, "°C_at_which_the_ceiling_on_the_forward_rate_reaches_0.01_per_s": {"ωB97M-V": 420, "PBE0-D3(BJ)": 420, "r²SCAN-D4": 380, "ωB97M(2)": 450, "CCSD(T)": 445}, "°C_at_which_CH3CH2I → C2H5 + I_alone_would_split_1%_of_10_Pa_of_its_reactant_at_equilibrium": {"ωB97M-V": 475, "PBE0-D3(BJ)": 490, "r²SCAN-D4": 440, "ωB97M(2)": 515, "CCSD(T)": 510}}, "species": [{"species": "CH3CH2I", "spin_in_ωB97M-V": "singlet", "in_PBE0-D3(BJ)": {"bond_lengths_Å": {"C–H": [1.09], "C–C": [1.51], "C–I": [2.15]}, "dipole_moment_D": 2.06, "highest_filled_level_eV": -7.22, "orbital_gap_eV": 6.39, "zero_point_energy_kJ_per_mol": 172.2, "entropy_at_298_K_J_per_mol_K": 294, "atoms_Å": "C 0.000 0.000 0.000; H -0.191 0.753 -0.764; H 0.023 0.498 0.970; H -0.836 -0.706 -0.001; C 1.283 -0.744 -0.268; H 1.509 -1.481 0.498; H 1.294 -1.224 -1.242; I 2.986 0.566 -0.285"}}, {"species": "C2H5", "spin_in_ωB97M-V": "doublet", "in_PBE0-D3(BJ)": {"bond_lengths_Å": {"C–H": [1.08, 1.09, 1.1], "C–C": [1.48]}, "atoms_Å": "C 0.000 0.000 0.000; H -0.534 0.409 0.847; H -0.582 -0.301 -0.861; C 1.445 -0.302 0.085; H 1.968 0.394 0.744; H 1.925 -0.270 -0.895; H 1.629 -1.309 0.488"}}, {"species": "I", "spin_in_ωB97M-V": "doublet"}, {"species": "C2H4", "spin_in_ωB97M-V": "singlet", "in_PBE0-D3(BJ)": {"bond_lengths_Å": {"C–H": [1.08], "C–C": [1.32]}, "atoms_Å": "C 0.000 0.000 0.000; H 0.339 -0.491 0.905; H 0.673 0.726 -0.442; C -1.177 -0.274 -0.539; H -1.516 0.216 -1.444; H -1.849 -1.000 -0.097"}}, {"species": "HI", "spin_in_ωB97M-V": "singlet", "in_PBE0-D3(BJ)": {"bond_lengths_Å": {"I–H": [1.61]}, "atoms_Å": "I 0.000 0.000 0.000; H -0.217 1.448 -0.671"}}], "relaxed_again_in_plane_waves": {"method": "From the same search, relaxed in rev-vdW-DF2 with the spin held, and with vibrations by finite differences. Its entropy is harmonic, at 1 bar, with softer modes raised to 50 cm⁻¹.", "species": [{"species": "CH3CH2I", "in_rev-vdW-DF2": {"spin": "singlet", "entropy_at_298_K_J_per_mol_K": 296, "wavenumbers_cm⁻¹_(imaginary_as_negative)": "249 252 489 728 944 960 1041 1190 1219 1365 1431 1434 1449 2937 3000 3014 3029 3071"}}]}, "run_times": ["search over shapes, conformers and spins, with the learned potential OrbMol-v2, 4 runs (2 to 8 atoms): 10 to 16 s each on 4 vCPUs (AMD EPYC, Intel Xeon).", "rev-vdW-DF2 relaxations and vibrations in plane waves, in the DFT code (8 atoms): 439 s on 8 vCPUs (AMD EPYC).", "single points in four functionals in plane waves, in the DFT code, 7 runs (1 to 8 atoms): 49 to 297 s each on 8 vCPUs (AMD EPYC).", "PBE0-D3(BJ) relaxations and vibrations, in the DFT code, 5 runs (1 to 8 atoms): 8 to 85 s each on 4 vCPUs (AMD EPYC).", "single points in four functionals, with PBE0's charges and bond orders, in the DFT code, 6 runs (1 to 8 atoms): 8 to 121 s each on 4 vCPUs (AMD EPYC).", "survey of the ways to fall apart, with the learned potential OrbMol-v2 (8 atoms): 21 s on 4 vCPUs (AMD EPYC).", "PBE0 single points without and with spin–orbit coupling, in the DFT code, 6 runs (1 to 8 atoms): 3 to 13 s each on 4 vCPUs (AMD EPYC).", "CCSD(T) in a triple-zeta basis, and MP2 in a quadruple-zeta one, in the DFT code, 2 runs (8 atoms): 14 to 16 s each on 8 vCPUs (AMD EPYC).", "CCSD(T) in a triple-zeta basis, and MP2 in a quadruple-zeta one, in the DFT code, 4 runs (1 to 7 atoms): 5 to 9 s each on 4 vCPUs (AMD EPYC).", "search for a saddle point, with the learned potential OrbMol-v2 (8 atoms): 51 s on 4 vCPUs (AMD EPYC).", "PBE0-D3(BJ) saddle search and vibrations, in the DFT code (8 atoms): 168 s on 4 vCPUs (AMD EPYC)."]}